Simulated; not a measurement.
{"formula": "Zr2WO4(PO4)2", "space_group": "Pbcn", "property": "point defect", "of": {"defect": "Al on Zr's site"}, "method": {"name": "r²SCAN supercell at one k-point, searched from several starting structures in PBEsol, corrected for its size, and set against HSE06's band edges", "program": "VASP 6.6.1, with our DFT code for the band edges and the permittivity, and pydefect 0.10.1 for the correction", "known_error": "Twenty-four acceptors' levels were 0.26 eV from measured ones on average, and mostly too deep, and localised holes were up to 0.8 eV too deep; formation energies were 0.5 eV off for Schottky and Frenkel pairs, nearly all in halides, and a like calculation of neutral oxygen vacancies was 0.8 eV off."}, "notes": ["Charges from +1 to −1 were calculated, in a supercell of 68 atoms whose images lie 9.2 Å apart. There, at one mean-value k-point, away from Γ, VASP relaxed nine defect structures with PBEsol, and then, with r²SCAN, the best at each charge that the defect held. A relaxation stops, often at its first step in the second functional, once it is predicted to gain under 4 meV more in the first or 8 meV in the second, and that gain is counted. One that runs out of steps may have up to 50 meV left. The size correction (after Kumagai and Oba) uses a static permittivity of 8.0 to 9.4 by axis.", "Only the nearest neighbours are listed, so longer bonds may be left out. In such a compound of W, HSE06's gap may be too wide as well as too narrow, and the levels' depths err with it. The edges' error also passes into the formation energies of charged states, and of those with a shallow or localised carrier.", "The remaining notes are on the crystal's structure and ground state.", "In a wide-gap oxide of Ti, V, Nb, Ta, Mo or W, the gap in r²SCAN is typically 0 to 15% below the measured edge of absorption, by our tests."], "caution": "Some of these results are doubtful; see the notes after them.", "values": {"host_band_gap_eV": 5.28, "stable_charges": [0, -1], "further_charges_may_be_stable": true, "transition_levels": [{"charges": "0/-1", "above_valence_band_eV": 1.81, "below_conduction_band_eV": 3.47, "kind": "hole localised at the defect"}], "formation_energy_with_fermi_level_at_valence_band_top_eV": {"0": 2.02, "-1": 3.83}, "formation_energy_with_fermi_level_in_mid_gap_eV": 1.19, "growth_for_these_energies": {"favours_the_defect": "most", "chemical_potentials_from_elements_at_0_K_eV": {"Al": -6.66, "Zr": -9.03}, "in_equilibrium_with": ["O₂ gas at 1000 K and 1 bar", "solid Zr₂O(PO₄)₂ from the Materials Project", "solid AlPO₄ from the Materials Project"]}, "unpaired_electrons": {"0": 1, "-1": 0}, "capture_of_a_carrier": {"charge_before": 0, "captures": "electron", "zero_phonon_line_eV": 3.47, "relaxation_energy_eV": 1.44, "mean_phonon_energy_meV": 89, "huang_rhys_factor": 16.3, "classical_barrier_to_nonradiative_capture_eV": 0.71, "emission_peak_if_radiative_eV": 2.02, "emission_width_at_300_K_eV": 0.87}}, "structure": {"cell": {"a": 12.385, "b": 9.23, "c": 9.407}, "sites": [["Zr", "8d", 0.1307, 0.226, 0.0479], ["W", "4c", 0, 0.5384, 0.25], ["P", "8d", 0.1433, 0.1169, 0.3947], ["O", "8d", 0.0279, 0.1698, 0.4168], ["O", "8d", 0.0701, 0.3503, 0.8727], ["O", "8d", 0.0939, 0.4263, 0.1602], ["O", "8d", 0.1517, 0.0449, 0.9289], ["O", "8d", 0.1764, 0.1412, 0.239], ["O", "8d", 0.2192, 0.2008, 0.4935]], "relaxed_in": "r²SCAN", "starting_structure": "a calculated one from the Materials Project"}, "ground_state": {"method": "r²SCAN", "program": "our DFT code", "energy_above_hull_meV_per_atom": 5, "magnetic_order": "none"}, "notes_on_the_results": {"notes": ["Aligned by the mean electrostatic potential, HSE06's valence-band top lies 0.78 eV below r²SCAN's, and its conduction-band bottom 0.36 eV above r²SCAN's, whose gap is 4.14 eV with the supercell's settings. These values leave out spin–orbit coupling, which narrows the ground state's gap by 0.02 eV. Unless it is said below, a deep level stays put while those edges move, so its depth changes by that edge's shift.", "At the level (0/−1) the hole is localised on a single O (one with 1 Al and 1 P neighbours). Its energy is taken from the orbital that it empties, in the distorted cell with that orbital filled, since r²SCAN would spread it out, and moves with the valence-band top from r²SCAN to HSE06. It isn't known whether the defect can turn positive, since no starting structure put a second hole into the first one's distortion.", "At a charge of −1, it has 6 O at 1.88 to 2.04 Å, where Zr had 6 O at 2.03 to 2.18 Å. At a charge of 0 the defect has the localised hole. 70% of its orbital is on one O, with 15% on another O nearby. The first O's bond to P, of 1.50 Å, lengthens by 0.09 Å, and its bond to Al, of 1.88 Å, lengthens by 0.15 Å.", "These energies put the crystal 5 meV per atom above its competing phases of other formulas, which is within the functional's error, so it is taken as level with them, which narrows the chemical potentials' range or fixes them.", "At a charge of 0 the defect can capture an electron from the conduction-band bottom, which frees 3.47 eV. The atoms then move, by 2.4 amu^½ Å in mass-weighted distance, and give 1.44 eV to phonons, so the emission peaks at 2.02 eV. Of that relaxation, 0.39 eV is the correction for the cell's size, mostly for the ions' polarisation beyond it. The motion and its forces are only those within the cell. By the forces that set off that motion, the phonons' mean energy is 89 meV, and so the Huang–Rhys factor is 16. That makes the band 0.84 eV wide at half its height in the cold, and 0.87 eV at 300 K. The two states' parabolas cross 0.71 eV up, which is the classical barrier to capture without light. Any error in HSE06's gap passes into these energies. Stiff modes rule the phonons' mean energy, so the Huang–Rhys factor is a lower bound. The electron is taken from its band's edge, though by this method it first traps itself in this crystal, by 0.84 eV, which would lower the zero-phonon line by as much. In our tests in GaN, this method's emission peaks were 0.15 to 0.9 eV too low.", "At a charge of +1, r²SCAN's own state would be stable. It is left out, since this method can't put a further hole's energy on the same footing as the trapped first one's, so the defect may well turn positive.", "These further numbers aren't settled. A state at a charge of +1 isn't counted, since this method can't put a further, loosely held hole on the same footing as the trapped first one. If it is counted, then by r²SCAN's own states, at +1, 0 and −1, without the trapped one, (+1/0) lies 0.80 eV above the valence-band top.", "By this method a hole also traps itself in the perfect crystal, by 0.88 eV, so no more than the rest of its depth binds it to the defect.", "O₂ is taken as no richer than at 1000 K and 1 bar, and all else is at 0 K. With the Fermi level less than 1.44 eV below the conduction-band bottom its energy is below zero, so it would form until it had pushed the Fermi level back."]}, "run_times": {"this_property": ["Our DFT code, HSE06 single point with band energies (68 atoms, 4 k-points, bands at 3 k-points): 6.5 min on 32 vCPUs (AMD EPYC).", "Our DFT code, r²SCAN single point with band energies (68 atoms, 24 k-points, bands at 4 k-points): 24 s on 16 vCPUs (AMD EPYC).", "Our DFT code, r²SCAN DFPT Γ-point phonons, permittivity and Born charges with their ground state (68 atoms, 8 k-points, further k-points of its own for the field's response): 4.9 min on 16 vCPUs (AMD EPYC).", "pydefect, finite-size charge corrections, 18 runs: 2 to 4 s each on 4 vCPUs (AMD EPYC), summing to 49 s.", "Its runs, timed or not, include those on the perfect crystal, and any on an element, but not those behind its hull of competing phases."]}}